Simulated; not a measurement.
{"material": "amorphous Hf₃₇La₃₁Al₂₅Ba₇ oxide", "nominal_atomic_percent": {"Al": 9.43, "Ba": 2.64, "Hf": 13.96, "La": 11.7, "O": 62.26}, "how_its_cells_were_made": "The learned potential PET-MAD-S 1.6 cooled 6 melts of about 101 atoms (starting temperature 4200 to 4500 K) at 93 to 99 K/ps, with its pressure corrected to DFT's, to 45% of their starting temperature, and then to 300 K in a few ps. VASP, in r²SCAN+rVV10 without spin, then relaxed each glass's atoms and volume at 0 K. Springs kept the hot anions from pairing. So fast a quench leaves more disorder than a real glass has, and the composition may really crystallise or unmix.", "cell": "Number 3 of 6. One cell's values scatter about the glass's.", "atoms_in_the_cell": {"Al": 10, "Ba": 2, "Hf": 14, "La": 12, "O": 63}, "structure": {"method": "A learned potential's quench, last relaxed in r²SCAN+rVV10 by our DFT code.", "cubic_cell_side_angstrom": 11.136, "positions_angstrom": {"Al": [[4.62, 8.75, 5.63], [6.09, 5.56, 5.11], [10.07, 0.14, 6.3], [3.16, 4.32, 9.94], [4.54, 0.43, 6.15], [5.42, 9.49, 0.74], [1.93, 1.09, 6.39], [2.59, 9.71, 8.11], [9.47, 2.75, 7.41], [5.13, 8.76, 8.87]], "Ba": [[8.97, 4.58, 9.94], [3.6, 6.48, 2.57]], "Hf": [[10.93, 10.99, 1.98], [5.74, 6.14, 10.15], [7.06, 0.31, 1.76], [1.71, 3.03, 1.37], [8.31, 5.19, 3.2], [0.25, 1.07, 9.63], [5.8, 3.2, 7.92], [1.31, 9.33, 5.06], [10.68, 7.38, 2.58], [7.84, 8.02, 8.37], [1.41, 3.84, 7.49], [10.88, 8.92, 8.7], [2.19, 9.04, 0.14], [9.39, 2.53, 1.52]], "La": [[10.2, 6.37, 6.15], [3.49, 10.95, 2.78], [7.87, 0.35, 9.41], [7.63, 8.83, 4.56], [3.81, 6.1, 7.07], [3.87, 3.14, 4.32], [7.6, 1.76, 4.92], [8.17, 8.15, 0.65], [0.1, 3.44, 4.34], [5.86, 3.44, 1.16], [0.69, 5.95, 10.89], [3.79, 1.0, 10.01]], "O": [[11.04, 8.06, 4.56], [3.31, 2.05, 2.17], [5.71, 7.43, 5.23], [2.5, 4.71, 0.56], [3.81, 8.9, 1.33], [1.13, 10.36, 3.39], [10.36, 5.58, 3.66], [9.06, 9.13, 9.64], [7.77, 6.71, 9.97], [9.0, 3.18, 3.49], [0.18, 1.87, 2.49], [1.54, 5.54, 6.48], [1.91, 4.08, 3.14], [8.18, 4.25, 1.33], [3.24, 0.14, 7.42], [3.58, 3.73, 8.08], [4.96, 0.1, 0.76], [10.25, 0.73, 0.2], [3.16, 8.72, 4.64], [0.64, 11.11, 5.85], [7.64, 1.84, 0.5], [5.82, 4.8, 6.7], [6.41, 4.3, 9.56], [1.02, 8.04, 9.98], [3.99, 8.7, 7.32], [5.49, 10.26, 5.45], [9.89, 1.87, 5.98], [8.44, 7.25, 2.91], [1.68, 1.95, 10.69], [10.85, 3.69, 0.72], [5.61, 5.74, 0.93], [4.18, 5.35, 4.84], [1.34, 7.59, 1.54], [10.1, 10.81, 8.0], [8.9, 0.59, 2.56], [6.33, 4.54, 3.57], [10.11, 7.08, 8.39], [7.2, 10.27, 0.11], [10.03, 9.2, 1.93], [1.93, 2.77, 5.74], [7.96, 5.69, 5.15], [5.87, 7.21, 8.28], [1.3, 10.45, 9.32], [5.65, 8.25, 10.62], [1.43, 4.41, 9.36], [6.61, 9.66, 8.41], [5.77, 1.38, 8.87], [6.39, 9.49, 2.34], [1.14, 1.78, 7.9], [3.8, 5.96, 9.59], [4.25, 3.12, 10.65], [1.25, 8.87, 7.17], [3.19, 0.68, 5.01], [1.6, 10.68, 0.93], [6.07, 1.48, 3.07], [5.35, 1.98, 6.12], [7.73, 2.77, 7.31], [8.57, 8.11, 6.55], [8.67, 10.78, 5.38], [9.96, 6.56, 0.89], [10.47, 4.16, 7.17], [3.6, 9.48, 9.64], [9.74, 2.18, 9.05]]}}, "density": {"method": "The volume that VASP's r²SCAN+rVV10 gave after the learned potential's quench.", "known_error": "It was 4% from the measured density (root mean square) in 45 oxide glasses and dense films.", "g_per_cm3": 6.88}, "thermal_conductivity": {"method": "Calculated by the harmonic theory of Allen and Feldman, in r²SCAN+rVV10 without spin, by our plane-wave PAW DFT code. That relaxed the cell's atoms again at its volume, to 0.003 eV/Å, and found its force constants by perturbation theory, at 500 eV and Γ. They were interpolated to 4×4×4 wavevectors, with the long-ranged forces of the Born charges. A mode's diffusivity sums its couplings to the others by the heat flux, and we gave that sum's delta function a Gaussian's standard deviation of 1.1 meV, which is four spacings of the lower half of the modes. The modes have Bose–Einstein statistics, and the structure is frozen at every temperature. Anharmonicity, the long free paths of sound waves, any electrons' heat and a film's interfaces are left out.", "known_error": "It usually reads low, and it failed its check on films. For about 55 bulk oxide glasses at room temperature, it gave a median 0.8 of the measured value, and 0.65 to 1.1 for eight in ten. About a quarter of those were measured as diffusivities, which we multiplied by our own heat capacities. For 19 oxide and nitride films the median was 0.8 too, but that range was 0.5 to 1.6, and it predicted the changes between one laboratory's films no better than assuming none. In–Zn and In–Ga–Zn oxides read 0.45 to 0.75, and no oxide of Hf or Zr could be checked. Other temperatures are nearly unchecked, and the cold values can be much lower still, as Si₃N₄'s was at 100 K.", "at_300_k_w_per_m_k": 0.735, "along_x_y_and_z_at_300_k_w_per_m_k": [0.751, 0.748, 0.705], "by_temperature_w_per_m_k": {"100 K": 0.368, "150 K": 0.505, "200 K": 0.608, "250 K": 0.682, "300 K": 0.735, "400 K": 0.8, "500 K": 0.837, "600 K": 0.858}}, "dielectric_response": {"method": "Perturbation theory in r²SCAN+rVV10 by our DFT code, on a shifted 2×2×2 mesh, with the ions' part from the harmonic modes at Γ. One soft mode can dominate that part in a cell.", "known_error": "These weren't themselves checked against measurements. In 356 oxide cells both constants were a median 2% above those of a method in VASP, whose static constant erred by about 25% against measured oxides. That one was 1.6 to 1.8 times too high for five of nine films with much La or Zr, and only 0.4 to 0.6 of the four highest measured constants, those of Nb₂O₅, SrTa₂O₆, LaLuO₃ and a bismuth borate.", "electronic_dielectric_constant": 3.92, "static_dielectric_constant": 18.7, "mean_born_charges_e": {"Al": 2.86, "Ba": 2.84, "Hf": 4.72, "La": 4.15, "O": -2.38}}, "run_times": ["r²SCAN+rVV10 relaxation, perturbation theory with a field and Allen–Feldman sums in our DFT code (101 atoms): 692 s on 16 vCPUs (AMD EPYC)."]}